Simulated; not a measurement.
{"formula": "Ga4Sb3As", "space_group": "P-43m", "property": "surface energy and band edges", "of": {"face": "(1 1 0)", "terminations": ["Ga2Sb2, with Ga2SbAs at 2.12 Å beneath it as cut", "Ga2SbAs, with Ga2Sb2 at 2.12 Å beneath it as cut"]}, "method": {"name": "r²SCAN+rVV10 on a slab, with HSE06 for the band edges that are marked so", "program": "dft", "known_error": "In our tests on ten faces, ionisation energies were on average 0.4 eV off in HSE06 and 0.8 in r²SCAN, and up to 1.1 and 1.7 too low (MgO), and seven faces' affinities 0.3 and 0.4 eV off on average, and up to 0.9 and 1.2; the surface energy is untested."}, "notes": ["The cut breaks 5.9 Ga–Sb (2.63 Å) and 2.0 Ga–As (2.50 Å) bonds per nm², for the two new faces together.", "The slab's two sides differ, so its energy and stress are their means, and any pair of numbers is in the order of the terminations.", "The slab is bare and stoichiometric. A learned potential (PET-OMat) chose its cut and starting positions, from which r²SCAN+rVV10 relaxed it, with its middle held. A reconstruction may have been missed.", "The remaining notes are on the crystal's structure and ground state.", "With spin–orbit coupling a gap in r²SCAN+rVV10 is usually too narrow, so it needn't be nearer the real one than the gap without."], "caution": "Some of these results are doubtful; see the notes after them.", "values": {"mean_surface_energy_J_per_m2": 0.69, "ionisation_energy_eV": [4.74, 4.68], "electron_affinity_eV": [4.62, 4.57], "ionisation_energy_hse06_eV": [4.88, 4.81], "electron_affinity_hse06_eV": [4.41, 4.34], "mean_tensile_surface_stress_averaged_over_directions_N_per_m": 0.5, "outer_atoms_move_out_from_slab_middle_A": [{"Ga": -0.54, "Sb": 0.31}, {"Sb": 0.31, "Ga": -0.44, "As": 0.1}]}, "structure": {"cell": {"a": 5.993}, "sites": [["Ga", "4e", 0.241, 0.241, 0.241], ["Sb", "3c", 0, 0.5, 0.5], ["As", "1a", 0, 0, 0]], "relaxed_in": "r²SCAN+rVV10", "starting_structure": "an ordered model of a disordered alloy, made by putting other elements into a structure from the Materials Project or the Crystallography Open Database and relaxing it with the learned potential PET-OMat", "slab": {"atoms": 40, "thickness_A": 21.2, "surface_cell": {"a": 5.99, "b": 8.48, "gamma": 90.0}}}, "ground_state": {"method": "r²SCAN+rVV10", "program": "dft", "energy_above_hull_meV_per_atom": 24, "magnetic_order": "none"}, "notes_on_the_results": {"notes": ["The values leave out spin–orbit coupling, which takes the crystal's gap from 0.12 to 0.00 eV, and can move both band edges. If it inverts the bands, the real face may have states that cross the gap.", "The remaining notes are on the crystal's structure and ground state.", "In r²SCAN+rVV10, a gap as narrow as this crystal's is often half the real one, or less."]}, "run_times": {"this_property": ["The learned potential PET-OMat, first guess at the structure, which DFT may not use (8 atoms): 16 s on 4 vCPUs (Intel Xeon).", "The learned potential PET-OMat, screening and relaxations of candidate slabs, 4 runs (at most 128 atoms): from 58 s (1 face) to 2.8 min (9 faces) on 16 vCPUs, summing to 5.8 min.", "r²SCAN+rVV10 single point, 26 runs: from 15 s (32 atoms, 6 k-points, cell with vacuum) to 4.1 min (80 atoms, 28 k-points, cell with vacuum) on 16 vCPUs, summing to 33 min.", "r²SCAN+rVV10 single point, 9 runs: from 12 s (8 atoms, 160 k-points) to 93 s (8 atoms, 1,120 k-points) on 4 vCPUs (AMD EPYC), summing to 6.2 min.", "r²SCAN+rVV10 relaxation in a fixed cell, 10 runs (cell with vacuum): from 29 s (24 atoms, 12 k-points, 4 steps) to 6.1 min (64 atoms, 4 k-points, 32 steps) on 16 vCPUs (AMD EPYC), summing to 21 min.", "r²SCAN+rVV10 single point with band energies, 5 runs (cell with vacuum): from 78 s (40 atoms, 20 k-points, bands at 22 k-points) to 4.6 min (96 atoms, 9 k-points, bands at 12 k-points) on 16 vCPUs (AMD EPYC), summing to 13 min.", "r²SCAN+rVV10 single point with band energies (8 atoms, 5×5×5 k-mesh, bands at 1 k-point): 7 s on 4 vCPUs (AMD EPYC).", "HSE06 single point with band energies, 2 runs (8 atoms, 5×5×5 k-mesh): 42 s (bands at 2 k-points) and 42 s (bands at 3 k-points) on 16 vCPUs (AMD EPYC).", "HSE06 single point, 2 runs (6 k-points, cell with vacuum): 8.5 min (24 atoms) and 21 min (32 atoms) on 16 vCPUs (AMD EPYC).", "HSE06 single point, 3 runs (cell with vacuum): from 22 min (48 atoms, 6 k-points) to 2.2 h (64 atoms, 4 k-points) on 32 vCPUs, summing to 3.0 h.", "Together these used 124 vCPU-hours.", "These runs were for 8 cuts of its faces together."]}}